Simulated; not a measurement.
{"formula": "Ba2Pd2Ga3", "space_group": "C2/m", "property": "optical response and colour of a metal", "method": {"name": "r²SCAN", "program": "dft", "known_error": "In our tests on 21 metals, its reflectance near 633 nm missed the measured one by 4 percentage points in the median, but by 19 to 28 in copper, TiN and AuAl₂, and in an earlier test by 38 in VN."}, "notes": ["The spectrum is that of independent particles, without local fields or spin–orbit coupling. The free electrons' damping isn't calculated, but taken as 0.1 eV. The transitions between bands are smeared by 0.1 eV, and their lifetimes, which would smooth peaks and dips, are left out.", "A reflectance is a flat surface's at normal incidence, and the colour is that of its mirror reflection in daylight. They and ε are means over polarisations. The film is free-standing and has that mean ε, and the sunlight is AM1.5G. The sphere is far smaller than the wavelength, and a value for a range is a mean over photon energy.", "The lowest plasmon is taken as the first energy at which ε₁ rises through zero with an ε₂ under 2, or under 5 if that zero is sharp. The strongest peak of energy loss can lie far higher. Over 8 eV ε₁ often grazes zero, so the plasmon can be many eV wide, and another zero could have counted. Its energy hasn't been tested against measurement."], "values": {"unscreened_plasma_energy_of_free_electrons_eV": 3.56, "least_unscreened_plasma_energy_over_polarisations_eV": 2.99, "polarisation_of_plasmon_and_onset": "in the direction in which the crystal conducts best", "lowest_plasmon_eV": 10.64, "interband_onset_eV": null, "reflectance_percent": {"450 nm": 46, "550 nm": 52, "633 nm": 50, "650 nm": 50}, "permittivity_at_633_nm": {"ε1": -0.55, "ε2": 14}, "interband_ε2": {"0.5 eV": 58, "0.75 eV": 40, "1 eV": 29, "1.25 eV": 21, "1.5 eV": 17, "2 eV": 14, "3 eV": 9.8, "5 eV": 4.8}, "plasmonic_quality_−ε1/ε2_at_633_nm": 0.04, "colour_CIELAB": {"L*": 77, "a*": -3, "b*": 4, "C*": 5}, "sunlight_absorbed_by_an_opaque_piece_percent": 44, "daylight_through_a_10_nm_film_percent": 30, "width_of_hyperbolic_range_eV": 0.0, "absorption_of_a_small_sphere_in_water_um2_per_um3": {"400 to 700 nm": 21, "700 to 1350 nm": 7.2}, "mean_interband_ε2_from_800_to_2500_nm": 30}, "structure": {"cell": {"a": 11.948, "b": 4.177, "c": 7.938, "beta": 122.38}, "sites": [["Ba", "4i", 0.3676, 0, 0.2454], ["Pd", "4i", 0.3763, 0, 0.7973], ["Ga", "2a", 0, 0, 0], ["Ga", "4i", 0.1602, 0, 0.4351]], "relaxed_in": "r²SCAN", "starting_structure": "a calculated one from the Alexandria database"}, "ground_state": {"method": "r²SCAN", "program": "dft", "energy_above_hull_meV_per_atom": 51, "magnetic_order": "none"}, "notes_on_the_results": {"notes": ["The free electrons' plasma energy is 3.56 eV (4.4 along b, 3.1 at 21° from c and 3.0 at 11° from a). The plasmon is given for light polarised in the direction in which the crystal conducts best. With the transitions between bands, the lowest plasmon lies at 10.64 eV, where that polarisation's ε₁ rises through zero and ε₂, with the free electrons' part, is 1.0.", "For light polarised in the direction in which the crystal conducts best, the ε₂ of the transitions between bands is already over 1 at 0.3 eV, the lowest energy that is looked at, so no onset is given. A clear window, in which it stays under 1 just above the plasmon, is looked for only where the plasmon lies under 5 eV.", "At 633 nm, by axis, ε is −8.4 + 15i along b, 1.0 + 10i at 22° from a and 5.7 + 16i at 54° from c. Depending on the polarisation, the reflectance runs from 41 to 63%, a contrast of 22 points.", "The absorption of a small sphere of it in water has no strong, clear peak between 0.5 and 5 eV, but rises to 90 μm² per μm³ by 5 eV. The sphere's plasmon needs ε₁ near −3.5 and a small ε₂.", "From 2.40 eV to 6.82 eV, ε₁ is negative for one polarisation and positive for another, and that is the widest of several such stretches. But to count as hyperbolic it has to be larger in size than ε₂ in both, and no such range is 0.05 eV wide. Within that stretch it comes nearest at 3.60 eV, where ε is −2.7 + 7.0i along b and 2.2 + 7.4i at 26° from c."]}, "run_times": {"this_property": ["r²SCAN single point with independent-particle optics (7 atoms, 432 k-points, 216-point k-mesh for the optics, 117 bands, k·p interpolation between the k-points): 2.1 min on 4 vCPUs (AMD EPYC)."]}}